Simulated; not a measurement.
{"formula": "Sc2Ni3Ge", "space_group": "R-3m", "property": "relaxed structure and formation energy", "method": {"name": "r²SCAN", "program": "dft", "known_error": "On alloys and other crystals with few anions or none in our tests, it missed measured formation enthalpies by 0.05 eV per atom and volumes by 1.5% on average. Its competing phases and elements may have used any of our builds. Put on one zero, their energies agreed within 0.13 meV per atom in nine of ten, but about one magnetic run in fifty ended in another state."}, "notes": ["A learned potential took the relaxation's first steps, and DFT finished it. No distortion of lower symmetry was looked for, except any that an order of spins or orbitals brings, so the crystal may be unstable against one.", "The hull is built from a list of measured and predicted phases of these elements, in the same method. Most of those were relaxed by a learned potential and then loosely by DFT, which in a few left the potential's cell as it was.", "In our tests the cohesive energies of 22 transition metals missed by 0.4 eV per atom on average, and a compound carries its elements' errors in proportion.", "The states at the Fermi level are averaged over about 0.1 eV.", "The formation energy is relative to hcp Sc (ferromagnetic in r²SCAN, unlike the real metal; the moments lower that metal by about 40 meV per Sc atom), ferromagnetic fcc Ni and diamond Ge."], "values": {"formation_energy_eV_per_atom": -0.627, "energy_above_hull_meV_per_atom": 41, "cohesive_energy_eV_per_atom": 4.94, "band_gap_eV": 0.0, "states_at_fermi_level_per_eV_per_atom": 0.5, "unenhanced_sommerfeld_coefficient_mJ_per_K2_per_mol_of_atoms": 1.18, "density_g_per_cm3": 6.66, "volume_Å3_per_atom": 14.06, "magnetic_order": "none", "dimensions_of_bonding": 3, "is_polar": false, "nearest_neighbours_Å": {"Ni–Ge": 2.43, "Sc–Ni": 2.86}, "neighbours": {"Sc": "9 Ni (3 at 2.86 and 6 at 2.88 Å), 4 Sc (1 at 2.91 and 3 at 3.05 Å) and 3 Ge at 2.92 Å", "Ni": "2 Ge at 2.43 Å, 4 Ni at 2.49 Å and 6 Sc (2 at 2.86 and 4 at 2.88 Å) [icosahedron]", "Ge": "6 Ni at 2.43 Å and 6 Sc at 2.92 Å [icosahedron]"}, "lowest_mixture_of_other_formulas": [{"formula": "ScNi2", "space_group": "Fd-3m", "share_of_atoms": 0.5, "formation_energy_eV_per_atom": -0.488, "structure_is_from": "the Materials Project"}, {"formula": "ScNiGe", "space_group": "Pnma", "share_of_atoms": 0.5, "formation_energy_eV_per_atom": -0.849, "structure_is_from": "the Materials Project"}], "energy_above_that_mixture_meV_per_atom": 41}, "structure": {"cell": {"a": 4.979, "c": 11.789}, "sites": [["Sc", "6c", 0, 0, 0.3765], ["Ni", "9d", 0.5, 0, 0.5], ["Ge", "3a", 0, 0, 0]], "relaxed_in": "r²SCAN", "before_relaxation": {"source": "a calculated one from the Alexandria database", "space_group": "R-3m", "cell": {"a": 5.022, "c": 11.895}, "sites": [["Sc", "6c", 0, 0, 0.3764], ["Ni", "9d", 0.5, 0, 0.5], ["Ge", "3a", 0, 0, 0]]}}, "notes_on_the_results": {"notes": ["Another structure of this formula, one from Alexandria in space group P6_3/mmc, lies 33 meV per atom below the crystal. That structure has a formation energy of −0.660 eV per atom and 14.0 Å³ per atom, and is listed with 12 atoms in its primitive cell. On its own mesh of k-points, that structure's gap is zero in r²SCAN.", "No lower state came from starting with parallel or opposed spins."]}, "run_times": {"relaxation_and_ground_state": ["The learned potential PET-OMat, first guess at the structure, which DFT may not use (6 atoms): 9 s on 4 vCPUs (AMD EPYC).", "r²SCAN single point, 11 runs: from 8 s (6 atoms, 484 k-points, light settings) to 44 s (12 atoms, 242 k-points, spin-polarised, light settings) on 4 vCPUs (Intel Xeon), summing to 2.8 min.", "r²SCAN single point, 3 runs (12 atoms, spin-polarised, light settings): from 13 s (242 k-points) to 18 s (256 k-points) on 16 vCPUs (AMD EPYC), summing to 47 s.", "r²SCAN relaxation (6 atoms, 448 k-points, 7 steps): 19 s on 4 vCPUs (Intel Xeon).", "r²SCAN relaxation (6 atoms, 10×10×10 k-mesh, 4 steps): 6 s on 16 vCPUs (AMD EPYC).", "r²SCAN single point with band energies (6 atoms, 8×8×8 k-mesh, bands at 278 k-points): 31 s on 4 vCPUs (Intel Xeon).", "Together these used 29 vCPU-minutes."]}}